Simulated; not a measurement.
{"material": "TiN(001) on WO₃(−101) (monoclinic tungsten trioxide structure)", "family": "metal films on ceramics with which they would react", "design": {"metal": "TiN(001)", "substrate": "WO3(-101)"}, "interface": "TiN(001) on WO₃(−101) (monoclinic tungsten trioxide structure)", "metal_structure": "rock salt", "model": "A clean film on a clean face, at 0 K. It is strained to a common cell with at least six of its atoms to a layer, and never to a smaller one or a multiple of that, even where the two lattices match, so it usually meets the face at many different sites. The work of adhesion is the work to part them, or twice the metal's surface energy if that is less. The contact angle follows from it by the Young–Dupré equation.", "method": "r²SCAN+rVV10 with PAW at 450 eV, in the DFT code. The learned potential PET-MAD searched for the face's reconstruction and the film's placing, and DFT relaxed the lowest that it found, with the ceramic's lower half held and the film's outer layers rigid. There is no dipole correction. Each material's crystal and surface energy, and an insulator's band edges, were calculated once beforehand, and aren't among this design's timed runs.", "check_against_measurements": {"summary": "This method failed its check. On 45 pairs that would react, changes in the work of adhesion were 1.3 J/m² from those of liquid drops, mostly read at second hand, where 0.45 was allowed and predicting none gives 0.94. Under half of the large changes had the right sign. The drops' works were divided by 0.78, for temperature. A real drop lies on the products of its reaction, while this film lies on the unreacted crystal. The angle was not scored, and the height and any barrier are unchecked.", "properties": {}}, "warnings": ["A barrier below about 1 eV may be no barrier at all, since r²SCAN's Fermi level stops near its own conduction edge, which lies up to 0.8 eV below HSE06's.", "There is no Hubbard U, and no spin unless the metal is a magnet, so electrons that pass to the oxide's cations are poorly described.", "The film is perfectly ordered, and none of its elements is let gather at a face. Its contact angle is only formal."], "caution": "Some of these results are doubtful; see the notes after them.", "work_of_adhesion_J_per_m2": 1.18, "work_to_part_J_per_m2": 1.18, "work_to_part_before_sides_relax_J_per_m2": 2.43, "work_to_part_by_PET_MAD_J_per_m2": 1.0, "given_back_as_sides_relax_J_per_m2": {"film": 0.34, "ceramic": 0.91}, "contact_angle_degrees": 110, "metal_surface_energy_J_per_m2": 1.78, "ceramic_surface_energy_mean_of_both_faces_J_per_m2": 0.78, "first_layer_above_highest_ceramic_atom_angstrom": 1.99, "first_layer_to_nearest_ceramic_atom": {"N–W": {"least_angstrom": 3.71, "mean_angstrom": 4.46, "film_atoms": 13, "film_atoms_near_the_least": 3, "near_means_within_angstrom": 0.35}, "N–O": {"least_angstrom": 2.64, "mean_angstrom": 3.16, "film_atoms": 13, "film_atoms_near_the_least": 8, "near_means_within_angstrom": 0.35}, "Ti–W": {"least_angstrom": 3.66, "mean_angstrom": 4.45, "film_atoms": 13, "film_atoms_near_the_least": 4, "near_means_within_angstrom": 0.35}, "Ti–O": {"least_angstrom": 1.81, "mean_angstrom": 3.1, "film_atoms": 13, "film_atoms_near_the_least": 4, "near_means_within_angstrom": 0.35}}, "in_the_top_angstrom_of_a_cell_of_the_bare_face": "2 O", "area_angstrom2": 113.3, "film_principal_strains": [0.0003, -0.0242], "angle_as_laid_between_film_shortest_in_plane_bond_and_face_shortest_repeat_degrees": 34.3, "k_mesh": [3, 3, 1], "electron_barrier_with_HSE06_edges_eV": -0.04, "ceramic_HSE06_gap_on_its_mesh_eV": 3.1, "barrier_range_over_the_middle_atoms_eV": 0.92, "barrier_definition": "The bulk's HSE06 conduction edge, lined up on the electrostatic potential at the slab's middle atoms, less the slab's r²SCAN+rVV10 Fermi level. The range is the span of those atoms' line-ups. That span is between single sites of a thin, relaxed slab, and isn't the mean's error. In 173 test designs the innermost atoms alone moved the mean by at most about 0.25 eV.", "bulk_HSE06_and_r2SCAN_edges_seconds_on_16_CPUs": 1172, "crystals": ["WO₃ is indexed in P21/c, with a = 7.277 Å, b = 7.432 Å, c = 10.402 Å, β = 132.9°, as DFT relaxed it. It started from the Crystallography Open Database's entry 2106382, which PET-MAD relaxed first."], "structure_relaxed_by_PET_MAD": {"cell_angstrom": [[-7.619, 7.432, 0.0], [-7.619, -7.432, 0.0], [0.0, 0.0, 35.867]], "elements": ["W", "W", "W", "W", "O", "O", "O", "O", "O", "O", "O", "O", "O", "O", "O", "O", "O", "O", "O", "O", "O", "O", "O", "O", "O", "O", "O", "O", "W", "W", "W", "W", "W", "W", "W", "W", "O", "O", "O", "O", "O", "O", "O", "O", "O", "O", "O", "O", "O", "O", "O", "O", "O", "O", "O", "O", "O", "O", "O", "O", "W", "W", "W", "W", "W", "W", "W", "W", "O", "O", "O", "O", "O", "O", "O", "O", "O", "O", "O", "O", "O", "O", "O", "O", "O", "O", "O", "O", "O", "O", "O", "O", "W", "W", "W", "W", "W", "W", "W", "W", "O", "O", "O", "O", "O", "O", "O", "O", "O", "O", "O", "O", "O", "O", "O", "O", "O", "O", "O", "O", "O", "O", "O", "O", "W", "W", "W", "W", "Ti", "Ti", "Ti", "Ti", "Ti", "Ti", "Ti", "Ti", "Ti", "Ti", "Ti", "Ti", "Ti", "N", "N", "N", "N", "N", "N", "N", "N", "N", "N", "N", "N", "N", "Ti", "Ti", "Ti", "Ti", "Ti", "Ti", "Ti", "Ti", "Ti", "Ti", "Ti", "Ti", "Ti", "N", "N", "N", "N", "N", "N", "N", "N", "N", "N", "N", "N", "N", "Ti", "Ti", "Ti", "Ti", "Ti", "Ti", "Ti", "Ti", "Ti", "Ti", "Ti", "Ti", "Ti", "N", "N", "N", "N", "N", "N", "N", "N", "N", "N", "N", "N", "N", "Ti", "Ti", "Ti", "Ti", "Ti", "Ti", "Ti", "Ti", "Ti", "Ti", "Ti", "Ti", "Ti", "N", "N", "N", "N", "N", "N", "N", "N", "N", "N", "N", "N", "N"], "positions_angstrom": [[-10.818, -3.649, 7.18], [-10.818, 3.783, 7.18], [-3.421, 0.087, 7.182], [-11.04, 0.087, 7.182], [-10.7, -1.817, 7.352], [-3.081, -1.817, 7.352], [-11.168, 0.102, 5.5], [-3.549, 0.102, 5.5], [-10.736, 3.643, 5.501], [-10.736, -3.789, 5.501], [-3.531, 1.896, 7.521], [-11.15, 1.896, 7.521], [-4.948, 3.947, 8.006], [-4.948, -3.485, 8.006], [-12.684, -0.242, 8.013], [-5.064, -0.242, 8.013], [-1.636, 0.184, 7.977], [-9.256, 0.184, 7.977], [-9.154, -3.916, 8.002], [-9.154, 3.516, 8.002], [-9.336, -1.934, 9.701], [-9.336, 5.498, 9.701], [-7.039, 3.962, 9.605], [-7.039, -3.47, 9.605], [-7.199, -0.379, 9.626], [-14.818, -0.379, 9.626], [-5.478, 1.789, 9.605], [-13.097, 1.789, 9.605], [-9.236, -0.148, 9.821], [-1.616, -0.148, 9.821], [-5.035, 3.512, 9.832], [-5.035, -3.921, 9.832], [-13.09, -0.205, 9.907], [-5.47, -0.205, 9.907], [-8.735, -3.848, 9.886], [-8.735, 3.585, 9.886], [-12.616, -1.916, 10.19], [-4.997, -1.916, 10.19], [-10.899, -4.053, 10.058], [-10.899, 3.38, 10.058], [-10.971, 0.192, 10.033], [-3.351, 0.192, 10.033], [-8.686, -5.637, 10.076], [-8.686, 1.796, 10.076], [-8.792, -0.272, 11.707], [-1.172, -0.272, 11.707], [-8.776, -3.454, 11.703], [-8.776, 3.978, 11.703], [-5.533, 3.433, 11.713], [-5.533, -3.999, 11.713], [-5.512, 0.277, 11.705], [-13.131, 0.277, 11.705], [-12.62, -1.792, 13.18], [-5.001, -1.792, 13.18], [-3.254, 0.377, 13.228], [-10.873, 0.377, 13.228], [-10.969, -3.924, 13.229], [-10.969, 3.508, 13.229], [-8.666, -5.502, 13.272], [-8.666, 1.931, 13.272], [-5.446, 3.93, 13.497], [-5.446, -3.503, 13.497], [-1.131, 0.16, 13.502], [-8.751, 0.16, 13.502], [-9.283, -3.557, 13.569], [-9.283, 3.876, 13.569], [-4.968, 0.214, 13.574], [-12.588, 0.214, 13.574], [-9.351, -1.784, 13.82], [-9.348, 5.644, 13.843], [-14.679, -0.182, 13.875], [-7.062, -0.184, 13.879], [-7.158, 4.073, 13.88], [-7.159, -3.362, 13.873], [-5.392, 1.926, 13.9], [-13.007, 1.924, 13.92], [-4.857, 3.998, 15.443], [-4.868, -3.406, 15.426], [-12.419, -0.288, 15.404], [-4.849, -0.229, 15.45], [-1.642, 0.28, 15.471], [-9.284, 0.284, 15.438], [-9.269, -3.932, 15.465], [-9.319, 3.396, 15.398], [-9.007, -1.831, 17.188], [-9.025, 5.554, 17.067], [-7.049, 3.746, 16.878], [-7.046, -3.693, 17.032], [-7.078, -0.032, 17.0], [-14.673, -0.001, 16.95], [-5.122, 1.855, 17.112], [-12.734, 1.857, 17.044], [-9.161, 0.014, 17.207], [-1.528, -0.01, 17.256], [-4.976, 3.708, 17.231], [-4.93, -3.724, 17.205], [-12.911, -0.046, 17.15], [-5.311, -0.037, 17.23], [-8.815, -3.755, 17.252], [-8.8, 3.68, 17.116], [-12.806, -1.848, 17.572], [-5.152, -1.85, 17.596], [-10.858, -3.726, 17.645], [-10.816, 3.693, 17.589], [-10.893, 0.036, 17.61], [-3.262, 0.007, 17.668], [-8.906, -5.581, 17.594], [-8.876, 1.875, 17.553], [-8.574, -0.009, 19.266], [-0.772, -0.336, 19.186], [-8.601, -3.486, 19.237], [-8.526, 3.959, 19.141], [-5.819, 3.51, 19.124], [-5.47, -3.976, 19.163], [-5.637, 0.35, 19.236], [-13.066, 0.238, 19.164], [-6.61, 5.565, 20.513], [-6.762, -1.817, 19.984], [-14.091, 0.349, 21.933], [-7.343, -0.487, 21.98], [-8.246, 4.209, 21.884], [-6.845, -3.755, 21.875], [-7.347, -5.573, 20.067], [-7.179, 1.961, 20.819], [-7.209, 3.815, 20.276], [-6.986, -3.652, 20.082], [-14.519, 0.084, 20.168], [-7.111, 0.062, 20.256], [-20.23, 2.336, 24.145], [-16.12, -2.86, 23.648], [-15.549, -5.664, 24.113], [-19.65, -0.517, 24.129], [-19.073, -3.378, 24.114], [-18.498, -6.239, 24.13], [-17.91, -9.09, 24.128], [-22.593, -1.035, 23.863], [-22.019, -3.925, 23.846], [-21.446, -6.833, 23.821], [-13.204, -2.246, 24.123], [-24.947, -4.517, 24.119], [-16.74, 0.041, 24.12], [-18.484, 1.196, 23.926], [-14.354, -3.964, 24.013], [-21.379, 0.652, 24.036], [-17.894, -1.676, 23.908], [-17.323, -4.532, 23.983], [-16.762, -7.363, 23.995], [-23.788, -2.783, 23.956], [-20.816, -2.211, 23.958], [-20.245, -5.093, 23.929], [-19.659, -7.954, 23.947], [-11.453, -3.374, 23.926], [-23.206, -5.664, 23.962], [-14.995, -1.135, 24.015], [-11.45, -3.372, 26.157], [-14.982, -1.102, 26.127], [-14.408, -3.938, 26.152], [-18.478, 1.19, 26.156], [-17.879, -1.683, 26.144], [-17.307, -4.504, 26.14], [-16.722, -7.386, 26.147], [-21.426, 0.611, 26.155], [-20.862, -2.24, 26.127], [-20.288, -5.096, 26.124], [-19.689, -7.937, 26.145], [-23.736, -2.796, 26.127], [-23.151, -5.658, 26.124], [-20.239, 2.34, 26.129], [-16.143, -2.812, 26.099], [-15.559, -5.664, 26.112], [-19.654, -0.527, 26.119], [-19.08, -3.38, 26.106], [-18.499, -6.232, 26.116], [-17.904, -9.091, 26.119], [-22.59, -1.087, 26.076], [-22.008, -3.946, 26.067], [-21.428, -6.811, 26.07], [-13.215, -2.234, 26.116], [-24.928, -4.518, 26.113], [-16.725, 0.048, 26.112], [-20.247, 2.34, 28.254], [-16.144, -2.806, 28.254], [-15.558, -5.664, 28.254], [-19.661, -0.519, 28.254], [-19.075, -3.378, 28.254], [-18.489, -6.236, 28.254], [-17.903, -9.095, 28.254], [-22.592, -1.091, 28.254], [-22.006, -3.949, 28.254], [-21.419, -6.808, 28.254], [-13.214, -2.234, 28.254], [-24.936, -4.521, 28.254], [-16.73, 0.053, 28.254], [-18.489, 1.196, 28.254], [-14.386, -3.949, 28.254], [-21.419, 0.624, 28.254], [-17.903, -1.662, 28.254], [-17.317, -4.521, 28.254], [-16.73, -7.38, 28.254], [-23.764, -2.806, 28.254], [-20.833, -2.234, 28.254], [-20.247, -5.093, 28.254], [-19.661, -7.951, 28.254], [-11.456, -3.378, 28.254], [-23.178, -5.664, 28.254], [-14.972, -1.091, 28.254], [-11.456, -3.378, 30.366], [-14.972, -1.091, 30.366], [-14.386, -3.949, 30.366], [-18.489, 1.196, 30.366], [-17.903, -1.662, 30.366], [-17.317, -4.521, 30.366], [-16.73, -7.38, 30.366], [-21.419, 0.624, 30.366], [-20.833, -2.234, 30.366], [-20.247, -5.093, 30.366], [-19.661, -7.951, 30.366], [-23.764, -2.806, 30.366], [-23.178, -5.664, 30.366], [-20.247, 2.34, 30.366], [-16.144, -2.806, 30.366], [-15.558, -5.664, 30.366], [-19.661, -0.519, 30.366], [-19.075, -3.378, 30.366], [-18.489, -6.236, 30.366], [-17.903, -9.095, 30.366], [-22.592, -1.091, 30.366], [-22.006, -3.949, 30.366], [-21.419, -6.808, 30.366], [-13.214, -2.234, 30.366], [-24.936, -4.521, 30.366], [-16.73, 0.053, 30.366]]}, "structure_relaxed_by_DFT": {"cell_angstrom": [[-7.619, 7.432, 0.0], [-7.619, -7.432, 0.0], [0.0, 0.0, 35.867]], "elements": ["W", "W", "W", "W", "O", "O", "O", "O", "O", "O", "O", "O", "O", "O", "O", "O", "O", "O", "O", "O", "O", "O", "O", "O", "O", "O", "O", "O", "W", "W", "W", "W", "W", "W", "W", "W", "O", "O", "O", "O", "O", "O", "O", "O", "O", "O", "O", "O", "O", "O", "O", "O", "O", "O", "O", "O", "O", "O", "O", "O", "W", "W", "W", "W", "W", "W", "W", "W", "O", "O", "O", "O", "O", "O", "O", "O", "O", "O", "O", "O", "O", "O", "O", "O", "O", "O", "O", "O", "O", "O", "O", "O", "W", "W", "W", "W", "W", "W", "W", "W", "O", "O", "O", "O", "O", "O", "O", "O", "O", "O", "O", "O", "O", "O", "O", "O", "O", "O", "O", "O", "O", "O", "O", "O", "W", "W", "W", "W", "Ti", "Ti", "Ti", "Ti", "Ti", "Ti", "Ti", "Ti", "Ti", "Ti", "Ti", "Ti", "Ti", "N", "N", "N", "N", "N", "N", "N", "N", "N", "N", "N", "N", "N", "Ti", "Ti", "Ti", "Ti", "Ti", "Ti", "Ti", "Ti", "Ti", "Ti", "Ti", "Ti", "Ti", "N", "N", "N", "N", "N", "N", "N", "N", "N", "N", "N", "N", "N", "Ti", "Ti", "Ti", "Ti", "Ti", "Ti", "Ti", "Ti", "Ti", "Ti", "Ti", "Ti", "Ti", "N", "N", "N", "N", "N", "N", "N", "N", "N", "N", "N", "N", "N", "Ti", "Ti", "Ti", "Ti", "Ti", "Ti", "Ti", "Ti", "Ti", "Ti", "Ti", "Ti", "Ti", "N", "N", "N", "N", "N", "N", "N", "N", "N", "N", "N", "N", "N"], "positions_angstrom": [[-10.818, -3.649, 7.18], [-10.818, 3.783, 7.18], [-3.421, 0.087, 7.182], [-11.04, 0.087, 7.182], [-10.7, -1.817, 7.352], [-3.081, -1.817, 7.352], [-11.168, 0.102, 5.5], [-3.549, 0.102, 5.5], [-10.736, 3.643, 5.501], [-10.736, -3.789, 5.501], [-3.531, 1.896, 7.521], [-11.15, 1.896, 7.521], [-4.948, 3.947, 8.006], [-4.948, -3.485, 8.006], [-12.684, -0.242, 8.013], [-5.064, -0.242, 8.013], [-1.636, 0.184, 7.977], [-9.256, 0.184, 7.977], [-9.154, -3.916, 8.002], [-9.154, 3.516, 8.002], [-9.336, -1.934, 9.701], [-9.336, 5.498, 9.701], [-7.039, 3.962, 9.605], [-7.039, -3.47, 9.605], [-7.199, -0.379, 9.626], [-14.818, -0.379, 9.626], [-5.478, 1.789, 9.605], [-13.097, 1.789, 9.605], [-9.236, -0.148, 9.821], [-1.616, -0.148, 9.821], [-5.035, 3.512, 9.832], [-5.035, -3.921, 9.832], [-13.09, -0.205, 9.907], [-5.47, -0.205, 9.907], [-8.735, -3.848, 9.886], [-8.735, 3.585, 9.886], [-12.616, -1.916, 10.19], [-4.997, -1.916, 10.19], [-10.899, -4.053, 10.058], [-10.899, 3.38, 10.058], [-10.971, 0.192, 10.033], [-3.351, 0.192, 10.033], [-8.686, -5.637, 10.076], [-8.686, 1.796, 10.076], [-8.792, -0.272, 11.707], [-1.172, -0.272, 11.707], [-8.776, -3.454, 11.703], [-8.776, 3.978, 11.703], [-5.533, 3.433, 11.713], [-5.533, -3.999, 11.713], [-5.512, 0.277, 11.705], [-13.131, 0.277, 11.705], [-12.62, -1.792, 13.18], [-5.001, -1.792, 13.18], [-3.254, 0.377, 13.228], [-10.873, 0.377, 13.228], [-10.969, -3.924, 13.229], [-10.969, 3.508, 13.229], [-8.666, -5.502, 13.272], [-8.666, 1.931, 13.272], [-5.446, 3.93, 13.497], [-5.446, -3.503, 13.497], [-1.131, 0.16, 13.502], [-8.751, 0.16, 13.502], [-9.283, -3.557, 13.569], [-9.283, 3.876, 13.569], [-4.968, 0.214, 13.574], [-12.588, 0.214, 13.574], [-9.353, -1.769, 13.781], [-9.35, 5.653, 13.806], [-14.674, -0.194, 13.856], [-7.056, -0.192, 13.859], [-7.167, 4.08, 13.862], [-7.166, -3.352, 13.844], [-5.406, 1.938, 13.871], [-13.023, 1.934, 13.888], [-4.871, 4.014, 15.405], [-4.9, -3.394, 15.402], [-12.406, -0.256, 15.379], [-4.847, -0.216, 15.416], [-1.637, 0.286, 15.432], [-9.279, 0.292, 15.406], [-9.275, -3.902, 15.436], [-9.336, 3.424, 15.38], [-9.192, -1.813, 17.148], [-9.203, 5.568, 17.046], [-7.07, 3.942, 16.864], [-7.08, -3.541, 17.105], [-7.092, -0.169, 17.004], [-14.688, -0.139, 16.942], [-5.274, 1.879, 17.004], [-12.885, 1.882, 16.961], [-9.198, 0.047, 17.203], [-1.568, 0.022, 17.251], [-4.99, 3.732, 17.217], [-4.926, -3.705, 17.214], [-12.931, -0.008, 17.137], [-5.332, -0.004, 17.216], [-8.851, -3.708, 17.256], [-8.807, 3.724, 17.109], [-12.644, -1.825, 17.519], [-5.013, -1.828, 17.551], [-10.883, -3.86, 17.655], [-10.82, 3.547, 17.593], [-10.918, 0.227, 17.606], [-3.294, 0.167, 17.673], [-8.819, -5.57, 17.5], [-8.731, 1.888, 17.442], [-8.654, 0.006, 19.227], [-0.835, -0.325, 19.155], [-8.699, -3.486, 19.244], [-8.569, 3.93, 19.125], [-5.842, 3.527, 19.073], [-5.45, -3.966, 19.14], [-5.632, 0.388, 19.206], [-13.083, 0.242, 19.133], [-6.621, 5.565, 20.468], [-6.806, -1.827, 19.822], [-14.1, 0.389, 21.856], [-7.344, -0.498, 21.899], [-8.277, 4.253, 21.809], [-6.873, -3.711, 21.782], [-7.369, -5.587, 19.976], [-7.214, 1.956, 20.792], [-7.24, 3.746, 20.251], [-7.04, -3.754, 20.0], [-14.538, -0.006, 20.124], [-7.13, -0.051, 20.154], [-20.227, 2.366, 24.002], [-16.13, -2.83, 23.57], [-15.556, -5.643, 23.974], [-19.666, -0.48, 23.999], [-19.069, -3.349, 23.982], [-18.513, -6.221, 23.991], [-17.906, -9.067, 23.993], [-22.594, -1.02, 23.765], [-22.02, -3.893, 23.753], [-21.448, -6.784, 23.717], [-13.216, -2.209, 23.991], [-24.95, -4.496, 23.987], [-16.744, 0.057, 23.993], [-18.487, 1.22, 23.829], [-14.362, -3.938, 23.917], [-21.388, 0.678, 23.943], [-17.898, -1.652, 23.833], [-17.33, -4.51, 23.894], [-16.765, -7.338, 23.9], [-23.787, -2.757, 23.881], [-20.823, -2.186, 23.874], [-20.257, -5.068, 23.846], [-19.668, -7.928, 23.862], [-11.458, -3.348, 23.831], [-23.204, -5.637, 23.887], [-15.001, -1.105, 23.929], [-11.454, -3.346, 26.008], [-14.989, -1.078, 26.0], [-14.414, -3.911, 26.02], [-18.48, 1.217, 26.007], [-17.884, -1.662, 26.005], [-17.313, -4.481, 26.01], [-16.726, -7.362, 26.014], [-21.43, 0.641, 26.028], [-20.861, -2.213, 25.999], [-20.283, -5.065, 25.994], [-19.696, -7.909, 26.01], [-23.74, -2.776, 26.004], [-23.152, -5.634, 25.997], [-20.251, 2.367, 26.001], [-16.15, -2.786, 25.985], [-15.564, -5.641, 25.996], [-19.658, -0.502, 25.998], [-19.089, -3.356, 25.99], [-18.499, -6.205, 25.989], [-17.909, -9.066, 25.996], [-22.596, -1.061, 25.967], [-22.011, -3.92, 25.96], [-21.433, -6.786, 25.96], [-13.219, -2.209, 26.001], [-24.929, -4.494, 25.994], [-16.731, 0.078, 25.998], [-20.252, 2.364, 28.138], [-16.149, -2.782, 28.138], [-15.563, -5.64, 28.138], [-19.666, -0.495, 28.138], [-19.08, -3.353, 28.138], [-18.493, -6.212, 28.138], [-17.907, -9.07, 28.138], [-22.596, -1.066, 28.138], [-22.01, -3.925, 28.138], [-21.424, -6.784, 28.138], [-13.218, -2.21, 28.138], [-24.941, -4.497, 28.138], [-16.735, 0.077, 28.138], [-18.494, 1.221, 28.138], [-14.391, -3.925, 28.138], [-21.424, 0.649, 28.138], [-17.907, -1.638, 28.138], [-17.321, -4.497, 28.138], [-16.735, -7.355, 28.138], [-23.768, -2.782, 28.138], [-20.838, -2.21, 28.138], [-20.252, -5.068, 28.138], [-19.666, -7.927, 28.138], [-11.46, -3.353, 28.138], [-23.182, -5.64, 28.138], [-14.977, -1.066, 28.138], [-11.46, -3.353, 30.251], [-14.977, -1.066, 30.251], [-14.391, -3.925, 30.251], [-18.494, 1.22, 30.251], [-17.907, -1.638, 30.251], [-17.321, -4.497, 30.251], [-16.735, -7.355, 30.251], [-21.424, 0.649, 30.251], [-20.838, -2.21, 30.251], [-20.252, -5.068, 30.251], [-19.666, -7.927, 30.251], [-23.768, -2.782, 30.251], [-23.182, -5.64, 30.251], [-20.252, 2.364, 30.251], [-16.149, -2.782, 30.251], [-15.563, -5.64, 30.251], [-19.666, -0.495, 30.251], [-19.08, -3.353, 30.251], [-18.493, -6.212, 30.251], [-17.907, -9.07, 30.251], [-22.596, -1.066, 30.251], [-22.01, -3.925, 30.251], [-21.424, -6.784, 30.251], [-13.218, -2.21, 30.251], [-24.941, -4.497, 30.251], [-16.735, 0.077, 30.251]]}, "notes_on_the_results": {"known_limit": "The size of a negative barrier is unsure. Such a value says only that this method finds no barrier, with r²SCAN+rVV10's Fermi level above even HSE06's bulk conduction edge. Electrons can then enter the ceramic and bend its bands over 1 to 3 nm, so the value depends on the depth at which it's read, which here is the middle of a thin slab. On TiO₂ and titanates, and less so on NaTaO₃ and WO₃, a negative value may come more from the line-up than from bending, as it depends on which atoms place the edge. Which atoms place the edge correctly wasn't established.", "warnings": ["The ceramic's top, from which the height is taken, is at its highest O, and 0.33 Å above the bare face's. Of the atoms in its outer 1 Å, 5 of 5 O have risen by 0.21 to 1.08 Å.", "By PET-MAD's energies of known phases, these two would react, by 0.11 eV an atom. This is their contact before any new phase has grown."]}, "run_times": ["search of a film's placings with PET-MAD (232 atoms): 526 s on 16 vCPUs (AMD EPYC).", "r²SCAN+rVV10 relaxation of a slab (232 atoms): 933 s on 60 vCPUs (Intel Xeon).", "r²SCAN+rVV10 relaxation of a slab, 5 runs (104 to 128 atoms): 123 to 2,427 s each on 16 vCPUs (AMD EPYC, Intel Xeon).", "r²SCAN+rVV10 levels of a slab (232 atoms): 194 s on 60 vCPUs (Intel Xeon)."]}